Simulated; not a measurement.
{"formula": "CaNiO3", "space_group": "P6_3/mmc", "property": "spin–orbit splittings at the band edges", "method": {"name": "r²SCAN with spin–orbit coupling", "program": "dft", "known_error": "In our tests on 11 semiconductors with no atom heavier than tellurium, r²SCAN's split-off energies were typically 5% under the measured ones (in Carrier and Wei, arXiv:cond-mat/0403409), while its gaps are usually too narrow, and its spin splittings have had only one test against measurement (Sakano et al., arXiv:1205.3005)."}, "notes": ["The bands, and so the gap, were made self-consistent with spin–orbit coupling, with no atom moved.", "The crystal has an inversion, which with time reversal keeps every level twofold, so no band's spins are split.", "Coordinates of k are in the reciprocal axes of the conventional cell.", "The remaining notes are on the crystal's structure and ground state.", "In a compound of low-spin Fe, Co or Ni without moments, the gap in r²SCAN+U can be too wide as well as too narrow."], "structure": {"cell": {"a": 5.165, "c": 4.72}, "sites": [["Ca", "2c", "1/3", "2/3", 0.25], ["Ni", "2a", 0, 0, 0], ["O", "6h", 0.8406, 0.6812, 0.25]], "relaxed_in": "r²SCAN+U (U = 2.4 eV on Ni)", "starting_structure": "a calculated one from the Alexandria database"}, "values": {"r²SCAN_gap_without_the_coupling_eV": 1.57, "r²SCAN_gap_with_the_coupling_eV": 1.57, "valence_top_at": "M", "conduction_bottom_at": "near k = (0.5, 0, 0.4)", "valence_spin_splitting_meV": 0, "valence_spin_splitting_coefficient_α_eV_Å": 0, "conduction_spin_splitting_meV": 0, "conduction_spin_splitting_coefficient_α_eV_Å": 0}, "ground_state": {"method": "r²SCAN+U", "program": "dft", "energy_above_hull_meV_per_atom": 82, "magnetic_order": "none"}, "notes_on_the_results": {"notes": ["Without the coupling, neither edge is a threefold level that lies clear of the other bands, so no split-off energy is given.", "The remaining notes are on the crystal's structure and ground state.", "Another structure of this formula, one from our own calculations in space group P6_322, lies 71 meV per atom below the crystal."]}, "run_times": {"this_property": ["r²SCAN single point, 2 runs (10 atoms): 6 s (5×5×5 k-mesh) and 9 s (392 k-points) on 4 vCPUs (AMD EPYC).", "r²SCAN single point with band energies, 2 runs (10 atoms, 5×5×5 k-mesh): 10 s (bands at 31 k-points) and 12 s (bands at 70 k-points) on 4 vCPUs (AMD EPYC).", "r²SCAN+SOC single point with band energies (10 atoms, 5×5×5 k-mesh, with a search for the band edges over many further k-points): 9 s on 16 vCPUs (AMD EPYC).", "Together these used 4.9 vCPU-minutes."]}}